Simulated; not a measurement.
{"formula": "Ba2LuNpO6", "space_group": "Fm-3m", "property": "electric field gradients and quadrupole couplings", "method": {"name": "r²SCAN+U (U = 1 eV on Np)", "program": "dft", "known_error": "In our tests on 74 crystals, none a known magnet or with a U, 83 quadrupole couplings lay typically 10% from the measured ones, but small ones can be far off, and in four salts with nearly degenerate d orbitals Fe's Mössbauer splittings were mostly 1.6 to 3 times too large."}, "notes": ["The gradients are for atoms at rest. Vzz is the tensor's principal value of largest size. A coupling is the size of eQVzz/h, for the isotope's tabulated quadrupole moment Q (Stone, IAEA, INDC(NDS)-0833, 2021).", "Spin–orbit coupling is left out, which can move the gradients at and beside Lu and Np. In our tests it moved some heavy elements' by next to nothing, and Bi's in Bi₂Se₃ by over half.", "The gradients are those of the magnetic state, whose order, uneven filling of the orbitals or slight distortion can give a site a gradient or an asymmetry that the structure's symmetry forbids. Where it makes a site's atoms differ, the largest is given. An NQR line leaves out the hyperfine field of that order, which would split it.", "The remaining notes are on the crystal's structure and ground state.", "The ground state's moments on neptunium are the spins alone, without the orbital moments that spin–orbit coupling brings. The real moments on neptunium, and their order, may be quite different, or they may vanish.", "With spin–orbit coupling a gap in r²SCAN+U is usually too narrow, so it needn't be nearer the real one than the gap without.", "r²SCAN+U can choose the wrong magnetic order, or give one to a crystal that really has none."], "caution": "The crystal's structure or ground state is in some doubt; see the notes after the results.", "structure": {"cell": {"a": 8.647}, "sites": [["Ba", "8c", 0.25, 0.25, 0.25], ["Lu", "4a", 0, 0, 0], ["Np", "4b", 0.5, 0.5, 0.5], ["O", "24e", 0.253, 0, 0]], "relaxed_in": "r²SCAN+U (U = 1 eV on Np)", "starting_structure": "a guess, made by putting other elements into another crystal's structure, and relaxing or resizing it with learned potentials"}, "values": {"sites": {"Ba": {"Vzz_1e21_V_per_m2": 0.51, "asymmetry": 0.0, "isotope": "137Ba", "quadrupole_coupling_size_MHz": 2.9, "highest_NQR_line_MHz": 1.45}, "Lu": {"Vzz_1e21_V_per_m2": 1.21, "asymmetry": 0.0, "isotope": "175Lu", "quadrupole_coupling_size_MHz": 102, "highest_NQR_line_MHz": 21.8}, "Np": {"Vzz_1e21_V_per_m2": null}, "O": {"Vzz_1e21_V_per_m2": 0.69, "asymmetry": 0.64, "Vzz_axis": "at 78° to its shortest bond (to Np)", "isotope": "17O", "quadrupole_coupling_size_MHz": 0.426, "highest_NQR_line_MHz": 0.12}}}, "ground_state": {"method": "r²SCAN+U", "program": "dft", "energy_above_hull_meV_per_atom": 0, "magnetic_order": "antiferromagnetic"}, "notes_on_the_results": {"notes": ["In 10²¹ V/m², Vzz comes out as +7.06 (asymmetry 0.00) at Np. That isn't given as a value, since the f shell may be partly filled, and this calculation can't be relied on for which of its orbitals are filled.", "By Löwdin's projections, O's p orbital along the axis of Vzz holds 1.64 electrons, and the two across it 1.63 each on average. These counts move charge from anions to cations, so they compare only between sites with like neighbours, and to about 0.03 electron. In our tests an imbalance of under 0.2 electron followed the gradient poorly.", "The remaining notes are on the crystal's structure and ground state.", "An order of the f orbitals strains the crystal by up to 0.4% and shifts atoms by up to 0.02 Å, which is averaged out in the structure that is given.", "The electrons with a U may settle in several states, and this is the lowest that a search found in this cell."]}, "run_times": {"this_property": ["r²SCAN+U single point with electric field gradients (20 atoms, 108 k-points, spin-polarised): 29 s on 16 vCPUs (Intel Xeon).", "r²SCAN+U single point (20 atoms, 108 k-points, spin-polarised): 29 s on 16 vCPUs (Intel Xeon).", "Together these used 15 vCPU-minutes."]}}